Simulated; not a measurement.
{"formula": "K2Ce2MgSe6", "space_group": "C2/m", "property": "relaxed structure and formation energy", "method": {"name": "r²SCAN+rVV10", "program": "dft", "known_error": "On compounds with a large volume per atom in our tests, it missed measured formation enthalpies by 0.06 eV per atom and volumes by 1.7% on average. Its competing phases and elements may have used any of our builds. Put on one zero, their energies agreed within 0.13 meV per atom in nine of ten, but about one magnetic run in fifty ended in another state."}, "notes": ["A learned potential took the relaxation's first steps, and DFT finished it. No distortion of lower symmetry was looked for, except any that an order of spins or orbitals brings, so the crystal may be unstable against one.", "The hull is built from a list of measured and predicted phases of these elements, in the same method. Most of those were relaxed by a learned potential and then loosely by DFT, which in a few left the potential's cell as it was.", "A label such as Se1 counts that element's sites, in the structure's order.", "The formation energy is relative to bcc K, fcc Ce, hcp Mg and trigonal Se.", "Our list of phases has no other structure of this formula, so none was compared.", "r²SCAN leaves the 4f electron of trivalent Ce at the Fermi level, which can make an insulator a metal. A partly filled 4f shell has several states in r²SCAN, and a calculation can end in one that is up to 0.1 eV per atom above the lowest.", "The gap in r²SCAN+rVV10 is typically 20 to 30% too narrow, by our tests."], "caution": "Some of these results are doubtful; see the notes after them.", "structure": {"cell": {"a": 7.156, "b": 12.372, "c": 8.01, "beta": 107.19}, "sites": [["K", "4g", 0, 0.1662, 0], ["Ce", "4h", 0, 0.3337, 0.5], ["Mg", "2c", 0, 0, 0.5], ["Se", "4i", 0.2589, 0, 0.3008], ["Se", "8j", 0.2318, 0.1652, 0.7015]], "relaxed_in": "r²SCAN+rVV10", "before_relaxation": {"source": "a calculated one from the Alexandria database", "space_group": "C2/m", "cell": {"a": 7.208, "b": 12.525, "c": 8.167, "beta": 106.96}, "sites": [["K", "4g", 0, 0.1658, 0], ["Ce", "4h", 0, 0.334, 0.5], ["Mg", "2c", 0, 0, 0.5], ["Se", "4i", 0.2592, 0, 0.3047], ["Se", "8j", 0.2308, 0.1664, 0.6979]]}}, "values": {"formation_energy_eV_per_atom": -1.683, "energy_above_hull_meV_per_atom": 70, "cohesive_energy_eV_per_atom": 4.28, "band_gap_eV": 1.24, "gap_is_direct": true, "least_direct_gap_eV": 1.24, "density_g_per_cm3": 4.2, "volume_Å3_per_atom": 30.79, "magnetic_order": "none", "dimensions_of_bonding": 3, "is_polar": false, "nearest_neighbours_Å": {"Mg–Se": 2.78, "Ce–Se": 2.85, "K–Se": 3.29}, "neighbours": {"K": "6 Se (4 at 3.29 and 2 at 3.32 Å) [KSe₆ octahedron, angles 76 to 104°]", "Ce": "6 Se at 2.85 Å [CeSe₆ octahedron, angles 85 to 94°]", "Mg": "6 Se (2 at 2.78 and 4 at 2.82 Å) [MgSe₆ octahedron]", "Se1": "1 Mg at 2.78 Å, 2 Ce at 2.85 Å and 2 K at 3.29 Å", "Se2": "1 Mg at 2.82 Å, 2 Ce at 2.85 Å and 2 K at 3.29 and 3.32 Å"}, "lowest_mixture_of_other_formulas": [{"formula": "KCeSe2", "space_group": "R-3m", "share_of_atoms": 0.364, "formation_energy_eV_per_atom": -2.028, "structure_is_by_analogy": true}, {"formula": "KCe2Se6", "space_group": "Immm", "share_of_atoms": 0.273, "formation_energy_eV_per_atom": -1.58, "structure_is_by_analogy": true}, {"formula": "MgSe", "space_group": "Fm-3m", "share_of_atoms": 0.182, "formation_energy_eV_per_atom": -1.473, "structure_is_from": "the Materials Project"}, {"formula": "K2CeSe3", "space_group": "C2/m", "share_of_atoms": 0.182, "formation_energy_eV_per_atom": -1.741, "structure_is_from": "Alexandria"}], "energy_above_that_mixture_meV_per_atom": 70}, "notes_on_the_results": {"notes": ["Through its 6 Se, Ce shares edges with 3 Ce and 3 Mg. Through its 6 Se, Mg shares edges with 6 Ce. That count leaves out K.", "No moments survive from a start with parallel spins.", "The band gap is direct, at Γ. The conduction bands are as low at the zone-boundary point k = (0, 0, 0.5), to within 0.01 eV. Here k is in the reciprocal axes of the conventional cell.", "Its Ce comes out tetravalent, with no moment, which is doubtful in a compound without N, O, F or Cl: in our tests Ce was trivalent in all 30 such compounds that had a gap and a measured structure, though most of their formulas ask for that. So the real crystal, if it exists, may have moments on Ce, and then a narrower gap or none, whatever the method's usual error."]}, "run_times": {"relaxation_and_ground_state": ["The learned potential PET-MAD, first guess at the structure, which DFT may not use (11 atoms): 11 s on 4 vCPUs (Intel Xeon).", "r²SCAN+rVV10 single point (11 atoms, 24 k-points, spin-polarised): 23 s on 4 vCPUs (Intel Xeon).", "r²SCAN+rVV10 single point (11 atoms, 108 k-points): 7 s on 16 vCPUs (Intel Xeon).", "r²SCAN+rVV10 relaxation (11 atoms, 24 k-points, 5 steps): 8 s on 16 vCPUs (Intel Xeon).", "r²SCAN+rVV10 single point with band energies, 2 runs (11 atoms, 30 k-points): 7 s (bands at 38 k-points) and 14 s (bands at 76 k-points) on 16 vCPUs (Intel Xeon).", "Together these used 12 vCPU-minutes."]}}